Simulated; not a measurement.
{"property": "core-level binding energies and their shifts (XPS)", "surface": "bare CoSi₂(111), ending in a Si–Co–Si trilayer", "species": "N2 (nitrogen), adsorbed whole. 1 of its N is bonded to 1 Co of the surface.", "structure_from": "r²SCAN+rVV10 in our DFT code relaxed it, after a search with a learned potential. It's the lowest structure found in which the adsorbate stays whole, and its reactions, which may lead lower, weren't searched for. In that functional it lies at -0.44 eV from the clean slab and the free adsorbate.", "series": ["Core levels after adsorption of light diatomic gases on bare CoSi₂(111), ending in a Si–Co–Si trilayer, changing the molecule", "Core levels after adsorption of N2 on bare silicides and aluminides, changing the compound"], "slab": "The slab was cut from the bulk crystal, with 3 Si–Co–Si trilayers. The lowest is held at the bulk's places. Here its cell has 54 Si, 27 Co and 2 N in all, on 1.10 nm², which makes 0.91 of the added species per nm².", "definition": "A binding energy is the energy that takes one electron out of that atom's core shell, with the other electrons relaxed and the nuclei held, as in the main line of an X-ray photoelectron spectrum (XPS). It counts from the Fermi level. For a shift from a gas, the clean face's work function is added. A shift is this line less the other, so that a positive one is a higher binding energy. Its initial-state part is the change in the depth of the shell's Kohn–Sham level without a hole, and its final-state part is the rest, which is negative where the hole is better screened. Satellites, multiplets and vibrations are left out.", "method": "Plane-wave PAW DFT in VASP 6.6.1, in r²SCAN, RPBE and PBEsol, all on that one structure, with a cutoff of 450 eV, real-space projectors, Gaussian smearing of 0.15 eV, a shifted 3×3 mesh, and the Coulomb kernel cut off across the vacuum. The PAW files are Si_GW, Co and N_GW. Each energy is the difference of two self-consistent total energies, with and without the hole (ΔSCF). The hole is spherical and has no spin, and the rest of the core is frozen. The runs have no spin. The electron goes to the Fermi level. Our own classical correction, for a charge and its mirror image with the calculated dipole, takes out the repulsion of the hole's periodic images. Charges are Bader's, from critic2, and count the hole's own. They're only a rough guide to a shift, since a hole makes its atom's basin swell, and the border between two atoms of one element moves easily. So a species' gain of Bader electrons overstates what the hole draws from the slab, most of all where its atom is bonded to the surface. A bond here is a distance within about 0.4 Å of the sum of two covalent radii.", "scale": "The calculation gives only differences, so each functional is made to match one measured line of each element, which no shift depends on: N 1s at 405.52 eV in NH3 gas (as given by Jana and Herbert, 2023); Co 2p3/2 at 778.06 eV from the Fermi level in CoTe₂ (as given by Shelke et al., 2025); Si 2p3/2 at 107.1 eV in SiH4 gas (our estimate from the 107.3 eV that Ozaki et al., 2016 give for Si 2p, which we take for the doublet's centre).", "known_errors": "Our lab check was on faces of metals, clean and with atoms or small molecules. r²SCAN missed 19 measured shifts of the substrate's own top atoms by 0.07 eV on average, or 20% of their mean size (RPBE by 0.06 eV and PBEsol by 0.06 eV), and by 0.1 at most, and had the right sign in 15 of the 15 of 0.2 eV or more. It missed 34 binding energies by 0.20 eV on average, or 0.05% (RPBE by 0.26 eV and PBEsol by 0.27 eV), and by 0.7 at most. In a change of those from one species or surface to another it missed by 0.29 eV, or 23% of the changes' mean size. That met our own marks. It had no case like this one, with such a species on this sort of substrate, so these values' errors may be larger. The scale of Co is set in a metallic crystal, and carries over to other materials less well. On such scales r²SCAN's binding energies of gases were off from measurements by -0.1 to +0.1 eV for Sn, -1.2 to -0.3 eV for Ti, -1.1 to -0.3 eV for Cr, +0.3 to +0.4 eV for Fe and +0.2 to +0.9 eV for Co (at most 0.3%), and no other element was tested. A distance between such a line and another element's has that error too, and shifts between like compounds should be surer. On the molecules by which we chose the PAW files, r²SCAN's shifts differed on average from those of all-electron PySCF, whose whole core relaxes, by 0.04 eV for N (1%; 8 molecules; 0.02 eV in the final-state part alone), 0.04 eV for Co (5%; 2 molecules; 0.17 eV in the final-state part alone) and 0.18 eV for Si (7%; 6 molecules; 0.11 eV in the final-state part alone). In tests on Al, Cu or Ru, a line moved by 0.02 eV on average and 0.07 at most with the holes twice as far apart, at the same coverage (6 holes, in PBEsol); by 0.01 eV on average and 0.02 at most with a finer k-mesh (6 holes, in PBEsol); by 0.04 eV on average and 0.14 at most with a cutoff of 600 eV and exact projectors (6 holes, in r²SCAN). At the top of a tall species the holes' distance moved one by 0.11 eV. No thicker slab of a metal was tested. No shift of a surface species from a free molecule was checked against measurements, and such a one also has the error of the face's vacuum level. The lines are for this coverage, and include the field of the species in the other cells. In three PBEsol tests outside metals, a quarter of the coverage moved a line by 0.14 to 0.37 eV, or 14 to 27% of the species' change to the vacuum level. A line also depends on its structure: bonds 0.02 Å shorter moved one molecule's Hf 4f by 0.22 eV.", "substrate": {"about": "Its own lines are of a hole in a supercell of 81 atoms of the bulk crystal, at the slab's calculated lattice. The scales' crystals have lattices of their own, so even a pure metal's line can differ a little from the one that sets its scale.", "binding_energy_eV": {"Co 2p3/2": {"r²SCAN": 778.54, "RPBE": 778.61, "PBEsol": 778.59}, "Si 2p3/2": {"r²SCAN": 99.39, "RPBE": 99.5, "PBEsol": 99.58}}, "clean_face's_work_function_eV": {"r²SCAN": 5.29, "RPBE": 5.06, "PBEsol": 5.2}, "work_function_with_the_species_in_r²SCAN_eV": 5.29}, "lines": [{"line": "N 1s", "atom": "N1", "which_is": "N in N2, bonded to N, and to Co of the surface", "atoms_like_it_with_itself": 1, "bond_lengths_ang": {"N": [1.11], "surface Co": [1.81]}, "height_over_the_clean_face's_outermost_heavy_atom_ang": 1.6, "binding_energy_eV": {"r²SCAN": 400.47, "RPBE": 400.27, "PBEsol": 400.47}, "shifts": [{"from": "free N2's N bonded to N", "eV": {"r²SCAN": -4.12, "RPBE": -4.35, "PBEsol": -4.22}, "initial-state_part_in_r²SCAN_eV": 1.38, "final-state_part_in_r²SCAN_eV": -5.5}], "in_r²SCAN": {"bader_charge_without_and_with_the_hole_e": [-0.54, -0.82], "species'_gain_of_bader_electrons_with_the_hole": 0.91, "correction_for_the_hole's_images_already_included_eV": 0.0}}, {"line": "N 1s", "atom": "N2", "which_is": "N in N2, bonded to N", "atoms_like_it_with_itself": 1, "bond_lengths_ang": {"N": [1.11]}, "height_over_the_clean_face's_outermost_heavy_atom_ang": 2.7, "binding_energy_eV": {"r²SCAN": 398.79, "RPBE": 398.66, "PBEsol": 398.8}, "shifts": [{"from": "free N2's N bonded to N", "eV": {"r²SCAN": -5.8, "RPBE": -5.95, "PBEsol": -5.88}, "initial-state_part_in_r²SCAN_eV": 0.24, "final-state_part_in_r²SCAN_eV": -6.04}], "in_r²SCAN": {"bader_charge_without_and_with_the_hole_e": [0.29, -0.59], "species'_gain_of_bader_electrons_with_the_hole": 0.99, "correction_for_the_hole's_images_already_included_eV": 0.0}}, {"line": "Co 2p3/2", "atom": "Co3", "which_is": "surface Co bonded to 7 Si, and to N of the species", "atoms_like_it_with_itself": 1, "bond_lengths_ang": {"Si": "2.32 to 2.60", "species N": [1.81]}, "height_over_the_clean_face's_outermost_heavy_atom_ang": -0.2, "binding_energy_eV": {"r²SCAN": 778.65, "RPBE": 778.71, "PBEsol": 778.73}, "shifts": [{"from": "the substrate's own line", "eV": {"r²SCAN": 0.11, "RPBE": 0.1, "PBEsol": 0.13}, "initial-state_part_in_r²SCAN_eV": 0.3, "final-state_part_in_r²SCAN_eV": -0.19}], "in_r²SCAN": {"bader_charge_without_and_with_the_hole_e": [-0.47, -0.31], "correction_for_the_hole's_images_already_included_eV": 0.0}}], "agreement_of_the_functionals": {"shifts_whose_sign_they_agree_on": 3, "shifts_whose_sign_they_disagree_on": 0, "their_mean_span": "0.14 eV, or 4% of the shifts' mean size"}, "clean_face's_top_atoms'_binding_energies_in_r²SCAN_eV": ["Co bonded to 7 Si, 0.7 Å deep: 778.24"], "structure": {"about": "In Å, with z along the outward normal. The atoms with lines are numbered, and the rest of the species and the slab's nearest atoms follow.", "cell_ang": [[11.259, 0.0, 0.0], [-5.629, 9.75, 0.0], [0.0, 0.0, 21.0]], "atoms": ["N1 0.00 0.00 0.00", "N2 0.00 0.00 1.11", "Co3 0.00 0.00 -1.81", "Si 0.00 2.31 -1.59", "Si 2.00 -1.16 -1.59", "Si -2.00 -1.16 -1.59", "Si 1.85 1.06 -2.96", "Si -1.85 1.06 -2.96", "Si 0.00 -2.14 -2.96", "Si 0.00 0.00 -4.41"]}, "run_times": ["the ground state of a slab in VASP, in PBEsol and then RPBE and then r²SCAN (83 atoms): 2,222 s on 16 vCPUs (AMD EPYC).", "a core hole of a slab in VASP, in PBEsol and then RPBE and then r²SCAN, 3 runs (83 atoms): 1,347 to 2,363 s each on 16 vCPUs (AMD EPYC, Intel Xeon)."]}